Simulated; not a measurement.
{"formula": "MnTh2Se5", "space_group": "C2/c", "property": "orbital make-up of the electronic states", "method": {"name": "r²SCAN+rVV10, with Löwdin's projections of the states", "program": "our DFT code", "known_error": "In our tests on 61 crystals, our DFT code and VASP agreed within 0.05 eV on a centre and 1 point on a share nine times in ten, but another choice of orbitals often changes a share by 10 to 60% of itself, and typically moves a centre by 0.1 eV, or by 0.3 for an early metal's d and 0.7 for a metal's p."}, "notes": ["Our DFT code projects the states on free atoms' orbitals, made orthogonal by Löwdin's method, and our own script averages over energy, so counts and shares are approximate.", "A shell's centre is the mean energy of the middle 80% of its filled states, over all its element's atoms, and its marks are the means around their 10% and 90% points. Its count includes its share of the bonds, so a formally empty shell has one too.", "Energies are from the valence-band top, and states are counted down to −12 eV, or −17 for Th 6d and Se 4p. A shell may have gaps between its marks, so its centre is a mean and needn't be a level. Weight in a distant band can pull a mark far out, and the centre too.", "The shares of the highest filled and the lowest empty state are means over any states that are degenerate with them. Those within 0.3 eV can differ, since a flatter band nearby can outweigh that state.", "In reality the 5f states of Th are much changed by spin–orbit coupling and by correlation, which are left out, so their figures are only a rough guide.", "The rest of the states lies in shells that aren't named, such as most elements' outer s, or in no orbital, as between the atoms. Most metals' empty p shells aren't projected on, so their neighbours' counts and shares take in part of that weight.", "The d shell of Th is wide enough to take in part of the neighbours' states, so its weight in the filled states can be too high.", "The f shell of Th is empty in the free atom, so its count is mixed in from other states, and its weight in the filled states depends much on the projection.", "r²SCAN puts the empty f levels of Th too low, so their share of the lowest empty states can be too high.", "These states are calculated without spin–orbit coupling, which would split Se 4p, Th 5f and Th 6d.", "The remaining notes are on the crystal's structure and ground state.", "Without a U, the gap in r²SCAN+rVV10 of a compound with moments on an open d shell can be several times too narrow.", "r²SCAN+rVV10 can choose the wrong magnetic order, or give one to a crystal that really has none."], "structure": {"cell": {"a": 15.727, "b": 6.733, "c": 7.546, "beta": 96.25}, "sites": [["Mn", "4c", 0.25, 0.25, 0], ["Th", "8f", 0.1041, 0.2224, 0.578], ["Se", "4e", 0, 0.0783, 0.25], ["Se", "8f", 0.0881, 0.3774, 0.9296], ["Se", "8f", 0.22, 0.0806, 0.3131]], "relaxed_in": "r²SCAN+rVV10", "starting_structure": "a calculated one from the Alexandria database"}, "values": {"filled_shells": {"Mn 3d": {"electrons_per_atom": 5.3, "centre_eV": -3.03, "lower_mark_eV": -4.3, "upper_mark_eV": -1.1}, "Th 6d": {"electrons_per_atom": 2.3, "centre_eV": null, "lower_mark_eV": null, "upper_mark_eV": -1.6}, "Th 5f": {"electrons_per_atom": 0.6, "centre_eV": -2.03, "lower_mark_eV": -3.7, "upper_mark_eV": -0.8}, "Se 4p": {"electrons_per_atom": 4.6, "centre_eV": -2.8, "lower_mark_eV": -4.6, "upper_mark_eV": -1.0}}, "shares_within_0.3_eV_of_the_valence_band_top_percent": {"Se 4p": 66, "Mn 3d": 21, "Th 6d": 5, "Th 5f": 5, "the rest": 4}, "shares_within_0.3_eV_of_the_conduction_band_bottom_percent": {"Th 6d": 30, "Th 5f": 29, "Mn 3d": 28, "Se 4p": 4, "the rest": 8}, "shares_of_the_highest_filled_state_percent": {"Se 4p": 63, "Mn 3d": 22, "Th 5f": 7, "Th 6d": 4, "the rest": 3}, "shares_of_the_lowest_empty_state_percent": {"Th 6d": 49, "Mn 3d": 24, "Th 5f": 14, "Se 4p": 3, "the rest": 10}}, "ground_state": {"method": "r²SCAN+rVV10", "program": "our DFT code", "energy_above_hull_meV_per_atom": 0, "magnetic_order": "antiferromagnetic"}, "notes_on_the_results": {"notes": ["Part of Th 6d lies far down, among the s bands, which pull its lower mark down to −12.5 eV, and can pull its centre too, which comes out at −4.25 eV, so neither is given as a value."]}, "run_times": {"this_property": ["Our DFT code, r²SCAN+rVV10 single point with density of states (16 atoms, 4×4×4 k-mesh, 648-point k-mesh for the density of states, spin-polarised): 6.2 min on 16 vCPUs (Intel Xeon)."]}}